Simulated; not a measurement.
{"formula": "Nd3CuSnS7", "space_group": "P6_3", "property": "large polarons", "method": {"name": "r²SCAN, by Fröhlich's model and Feynman's solution of it, from the band masses, the Born charges and the vibrations at Γ", "program": "our DFT code", "known_error": "In our tests on six simple semiconductors and halides, the electrons' coupling lay within 20% of the value that follows from measurements in five (listed by Devreese, arXiv:cond-mat/0004497) and was half of it in CuCl (whose measured phonon we took from memory), and holes, edges of d or f bands and compounds of Pb, Bi or Po weren't tested; none of those tests used our PAW files with 4f in the core."}, "notes": ["Spin–orbit coupling is left out. Where an edge is made of the levels of Sn, other than s levels, it can change that carrier's mass severalfold, and the other values change with the mass.", "With 4f held in the core, the band edges are those of the other electrons, and the real crystal may have a 4f level between them.", "Masses are in electron masses, at the polar phonons' energy from each band edge, and α is the Fröhlich coupling. The model leaves out short-range forces, which can trap a carrier whatever its α.", "Here k is in the reciprocal vectors of the cell that is given.", "The remaining notes are on the crystal's structure and ground state.", "Nd is calculated as trivalent, with its 4f electrons held in the core, so their moment and levels are left out. Its PAW file is pslibrary's, regenerated with an added f projector that was set by agreement with VASP.", "r²SCAN puts Cu's and Ag's filled d levels too high, so such a compound's gap is typically 0.6 to 1.1 eV too narrow, and can close.", "The ground state's values with spin–orbit coupling are our DFT code's without it, plus the changes that VASP finds in r²SCAN, since our DFT code can't add it with our PAW files that hold 4f electrons in the core."], "values": {"electron_frohlich_coupling": 1.72, "electron_polaron_binding_meV": 56, "electron_polaron_mass_m_e": 1.5, "hole_frohlich_coupling": 1.72, "hole_polaron_binding_meV": 55, "hole_polaron_mass_m_e": 1.5, "mean_longitudinal_polar_phonon_meV": 32}, "structure": {"cell": {"a": 10.079, "c": 6.232}, "sites": [["Nd", "6c", 0.144, 0.3589, 0], ["Cu", "2a", 0, 0, 0.0827], ["Sn", "2b", "1/3", "2/3", 0.4294], ["S", "2b", "1/3", "2/3", 0.8096], ["S", "6c", 0.0875, 0.568, 0.26], ["S", "6c", 0.1054, 0.2545, 0.5607]], "relaxed_in": "r²SCAN", "starting_structure": "a calculated one from the Materials Project"}, "ground_state": {"method": "r²SCAN", "program": "our DFT code", "energy_above_hull_meV_per_atom": 0, "magnetic_order_without_4f_moments": "none"}, "notes_on_the_results": {"notes": ["ε∞ is 7.03 and ε₀ is 15.0, and 1/ε∞ − 1/ε₀, as a mean over directions, is 0.0757. The longitudinal polar modes that screen most lie between 16 and 45 meV.", "Electrons, at a point near k = (0, 0, 0.36): the conductivity mass is 0.99, and α uses ⟨√m⟩² = 1.2. Summed over the polar modes, α is 1.72, and with a mean phonon of 32 meV the length √(ħ/2mω) is 10.0 Å. The polaron is bound by 56.4 meV, and its mass is 1.5. With the band's anisotropy, the coupling is taken to add to the polaron's mass as α = 2.21 would in a round band. By direction and band, the masses run from about 0.45 to 2.3 or more, so one mass stands for them only roughly.", "Holes, at a point near k = (0, 0, 0.33): the conductivity mass is 1.0, and α uses ⟨√m⟩² = 1.1. Summed over the polar modes, α is 1.72, and with a mean phonon of 31 meV the length √(ħ/2mω) is 10.4 Å. The polaron is bound by 54.9 meV, and its mass is 1.5. By direction and band, the masses run from about 0.79 to 2.5 or more, so one mass stands for them only roughly."]}, "run_times": {"this_property": ["Our DFT code, r²SCAN DFPT Γ-point phonons, permittivity and Born charges with their ground state (24 atoms, 45 k-points, 96-point k-mesh for the field's response in a reduced basis): 21 min on 16 vCPUs (AMD EPYC).", "Our DFT code, r²SCAN single point with band energies, 2 runs (24 atoms, 36 k-points): 23 s (bands at 64 k-points) and 28 s (bands at 63 k-points) on 16 vCPUs (AMD EPYC).", "Our DFT code, r²SCAN single point with band energies (24 atoms, 36 k-points, bands at 1 k-point): 27 s on 4 vCPUs (Intel Xeon).", "Together these used 5.9 vCPU-hours."]}}